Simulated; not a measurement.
{"formula": "BaSrYBiO6", "space_group": "P222", "property": "effective masses", "method": {"name": "r²SCAN without spin–orbit coupling or phonons, as the bare bands' conductivity masses, averaged over each edge's carriers at 300 K", "program": "The DFT code and BoltzTraP2 26.3.1", "known_error": "We have no test on bands as narrow as its holes', whose masses depend strongly on the functional, and whose real carriers often hop as small polarons, while in our tests the electrons' masses of 12 semiconductors were 8% off HSE06's."}, "notes": ["A carrier's mass is the harmonic mean over directions.", "The distance to the next band is the least at one k-point, among the states within 0.1 eV of the edge.", "Spin–orbit coupling on its heavy atoms can change the masses markedly.", "The remaining notes are on the crystal's structure and ground state.", "The gap in r²SCAN is typically 20 to 30% too narrow, by our tests."], "caution": "The crystal's structure or ground state is in some doubt; see the notes after the results.", "structure": {"cell": {"a": 8.522, "b": 8.535, "c": 8.487}, "sites": [["Ba", "1a", 0, 0, 0], ["Ba", "1b", 0.5, 0, 0], ["Ba", "1c", 0, 0.5, 0], ["Ba", "1g", 0, 0.5, 0.5], ["Sr", "1d", 0, 0, 0.5], ["Sr", "1e", 0.5, 0.5, 0], ["Sr", "1f", 0.5, 0, 0.5], ["Sr", "1h", 0.5, 0.5, 0.5], ["Y", "4u", 0.2517, 0.2498, 0.7479], ["Bi", "4u", 0.2523, 0.2496, 0.253], ["O", "4u", 0.0083, 0.2681, 0.2192], ["O", "4u", 0.2096, 0.214, 0.4929], ["O", "4u", 0.239, 0.0073, 0.2174], ["O", "4u", 0.2727, 0.4923, 0.2886], ["O", "4u", 0.2906, 0.2836, 0.0092], ["O", "4u", 0.493, 0.2285, 0.2957]], "relaxed_in": "r²SCAN", "starting_structure": "a calculated one from the Materials Project"}, "values": {"electron_mass_mₑ": 0.59, "electron_masses_by_direction_mₑ": {"along c": 0.57, "along b": 0.59, "along a": 0.6}, "electron_density_of_states_mass_mₑ": 0.59, "effective_density_of_conduction_states_at_300_K_per_cm3": 1.1e+19, "conduction_bottom_at": "Γ", "distance_to_the_next_conduction_band_eV": 0.06, "hole_mass_mₑ": 3.3, "hole_masses_by_direction_mₑ": {"along a": 2.6, "along b": 2.8, "along c": 5.7}, "hole_density_of_states_mass_mₑ": 3.6, "effective_density_of_valence_states_at_300_K_per_cm3": 1.7e+20, "valence_top_at": "Γ", "distance_to_the_next_valence_band_eV": 0.0}, "ground_state": {"method": "r²SCAN", "program": "dft", "energy_above_hull_meV_per_atom": 18, "magnetic_order": "none"}, "notes_on_the_results": {"notes": ["The remaining notes are on the crystal's structure and ground state.", "Learned potentials relaxed some other structures of this formula and put them higher, and DFT didn't calculate them, so one may still be lower."]}, "run_times": {"this_property": ["r²SCAN single point with band energies, 5 runs (40 atoms, 3×3×3 k-mesh): from 31 s (bands at 26 k-points) to 4.9 min (bands at 320 k-points) on 16 vCPUs (AMD EPYC), summing to 14 min.", "BoltzTraP2, band interpolation and Boltzmann transport (40 atoms, 18 bands, 359 irreducible k-points): 4 s on 4 vCPUs (AMD EPYC).", "Together these used 3.8 vCPU-hours."]}}